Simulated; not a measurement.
{"formula": "Ag2HgGeS4", "space_group": "I-42m", "property": "lattice thermal conductivity", "of": {"temperature_K": 300}, "method": {"name": "the phonons' Boltzmann equation with three-phonon, four-phonon and isotope scattering, and wave-like tunnelling between branches, on forces from r²SCAN", "program": "The DFT code, phono3py 4.13 and FourPhonon 1.3, with our own scripts for the force constants", "known_error": "In our tests near 300 K, some in PBEsol, crystals that were too anharmonic for this method or had imaginary modes came out at 0.3 to 4 times the measured value."}, "notes": ["The crystal is taken as perfectly ordered, and any mixing of its elements on one kind of site, as in a solid solution, would usually lower the conductivity, and greatly if their masses differ widely.", "Wavevectors q are in the reciprocal axes of the conventional cell.", "The values leave out spin–orbit coupling.", "The remaining notes are on the crystal's structure and ground state.", "r²SCAN puts Cu's and Ag's filled d levels too high, so such a compound's gap is typically 0.6 to 1.1 eV too narrow, and can close."], "caution": "Some of these results are doubtful; see the notes after them.", "values": {"conductivity_W_per_m_K": null}, "structure": {"cell": {"a": 5.627, "c": 11.701}, "sites": [["Ag", "4d", 0, 0.5, 0.25], ["Hg", "2a", 0, 0, 0], ["Ge", "2b", 0, 0, 0.5], ["S", "8i", 0.2232, 0.2232, 0.3837]], "relaxed_in": "r²SCAN", "starting_structure": "a calculated one from the Alexandria database"}, "ground_state": {"method": "r²SCAN", "program": "dft", "energy_above_hull_meV_per_atom": 11, "magnetic_order": "none"}, "notes_on_the_results": {"notes": ["The conductivity isn't settled, since at 300 K the calculated widths of its phonons are on average 9.2% of their frequencies, and we trust this perturbation theory only up to 8%. Without four-phonon scattering, whose calculated rates are unsure once they are so high, the mean width would be 6.1%. The fitted force constants give no imaginary phonon.", "The solution itself came to 0.39 W/(m K), as a mean over directions. That and the figures below may be far off, and count as no values. In our tests, crystals that were too anharmonic mostly came out at 0.4 to 0.9 times their measured conductivities, but CuI at 4 times. The force constants were fitted to the forces in 140 randomly displaced supercells, with Born charges found by perturbation theory with r²SCAN.", "By direction, the solution came to 0.42 W/(m K) in the plane of a and b, and 0.34 along c.", "The heat capacity is 1.65 MJ/(m³ K). In displacements as large as classical thermal motion's, the cubic forces are 24% of the harmonic ones. The strongest bonds set that figure, which says little of a loosely held atom. Over all the modes, most of which carry little heat, the phonons' widths are on average 9.2% of their frequencies, and would be 6.1% without four-phonon scattering. Four-phonon collisions make 41% of the scattering of those that carry the heat.", "Half of the heat is carried by phonons below 28 cm⁻¹, and nine tenths below 221, in a spectrum that reaches 386 and whose widest gap runs from 269 to 340. Half is carried by free paths of over 2.2 nm, in modes that hold 1.1% of the heat capacity. Half is carried by phonons that are faster than 1.2 km/s, and half by those that live longer than 2.4 ps. These medians follow whichever modes still carry the heat, so more scattering can raise them.", "By frequency, in steps of 50 cm⁻¹ from zero, the shares of the heat are 69, 12, 4, 1, 7, 1, 0 and 6%. By branch, counted from the lowest at each wavevector, the first 6 carry 21, 21, 7, 3, 13 and 4%, and the other 18 together 31%.", "These are the 8 modes with the largest shares of the heat on this mesh of 1,210 wavevectors, each with its number of equivalent wavevectors, its frequency, speed and lifetime, and their joint share: branch 1 at q = (1/11, 0, 1/5), ×8, 10 cm⁻¹, 1.2 km/s, 39 ps, 5.7%; branch 2 at q = (1/11, 0, 0), ×4, 10 cm⁻¹, 1.9 km/s, 28 ps, 5.6%; branch 5 at q = (1/11, 0, 1/5), ×8, 28 cm⁻¹, 2.9 km/s, 4.6 ps, 3.8%; branch 1 at q = (1/11, 1/11, 0), ×4, 10 cm⁻¹, 1.2 km/s, 49 ps, 3.4%; branch 1 at q = (1/11, 1/11, 1/5), ×8, 13 cm⁻¹, 1.2 km/s, 19 ps, 2.5%; branch 1 at q = (1/11, 0, 0), ×4, 10 cm⁻¹, 1.5 km/s, 18 ps, 2.2%; branch 2 at q = (2/11, 1/11, 1/5), ×16, 20 cm⁻¹, 1.3 km/s, 7.5 ps, 2.0%; branch 2 at q = (1/11, 1/11, 0), ×4, 16 cm⁻¹, 1.8 km/s, 11 ps, 1.8%. The modes nearest Γ also stand for the longer waves that the mesh misses, so their shares, and those of the lowest frequencies, depend on the mesh. The four-phonon rates are sampled at random, so the lifetime and share of a mode that is scattered mostly that way can be far off.", "It would be 81% higher without four-phonon scattering, 1% higher with one isotope of each element, and the same by relaxation times, which treat every collision as resisting the flow. Tunnelling between modes gives 41% of it, or 0.16 W/(m K), which is left out of the shares of the heat above. Our own correction for the longest sound waves, which phono3py's mesh samples poorly, gives 8% of the conductivity. In grains of 100 nm, whose walls scatter every phonon, it is 0.37 W/(m K), or 95% as much. Of the heat in those grains, tunnelling aside, half is carried below 33 cm⁻¹ and nine tenths below 226, and the lowest three branches carry 44%. With the bulk crystal's tunnelling, the conductivity within such a grain is 0.40 W/(m K) along a, 0.40 along b and 0.31 along c. Tunnelling isn't calculated again for the mean values without four-phonon scattering, with one isotope of each element and in grains, but is held at 0.16 W/(m K).", "By the fitted force constants, the lowest optical mode at Γ is 22 cm⁻¹, moving the atoms mostly perpendicular to c, with 46% of its kinetic energy on Ag and 45% on Hg; and the lowest mode of the waves that double the cell, at q = (1/2, 0, 1/2), is 21 cm⁻¹, with 50% of its kinetic energy on Hg and 41% on Ag. Under 40 cm⁻¹ the fit can be off by tens of cm⁻¹, and can hide a weak instability.", "At 300 K its phonons are strongly damped. Heat then also shifts their frequencies, which is left out, and can change the value by a third or more.", "A separate calculation of its harmonic spectrum, by frozen waves, found no imaginary mode at its own wavevectors.", "The remaining notes are on the crystal's structure and ground state.", "The crystal lies 11 meV per atom above another structure of this formula, one from the Materials Project in space group Pc."]}, "run_times": {"this_property": ["Drawing of randomly displaced supercells: 2 s on 4 vCPUs (AMD EPYC).", "r²SCAN single point, 80 runs: from 8 s (40 atoms, 9 k-points) to 19 s (40 atoms, 12 k-points) on 16 vCPUs (AMD EPYC), summing to 16 min.", "r²SCAN single point, 64 runs: from 14 s (24 atoms, 9 k-points) to 31 s (40 atoms, 6 k-points) on 4 vCPUs (AMD EPYC), summing to 25 min.", "r²SCAN DFPT permittivity and Born charges with their ground state (8 atoms, 200 k-points, further k-points of its own for the field's response): 34 s on 16 vCPUs (AMD EPYC).", "phono3py and FourPhonon, phonon Boltzmann transport with three-phonon scattering and randomly sampled four-phonon processes, after a fit of force constants to given forces (8 atoms, 1,210 three-phonon q-points): 2.8 min on 16 vCPUs (AMD EPYC).", "Together these used 6.7 vCPU-hours."]}}